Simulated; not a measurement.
{"material": "amorphous As₂₉Ge₂₈S₃₀Se₁₃", "family": "infrared chalcogenide glasses", "design": {"base": "As", "second": "Ge", "second_percent": 28, "third": "S", "third_percent": 30, "fourth": "Se", "fourth_percent": 13}, "nominal_atomic_percent": {"As": 29.0, "Ge": 28.0, "S": 30.0, "Se": 13.0}, "method": "A learned potential (a NEP) cooled 6 melts of about 100 atoms (starting temperature 1200 K) at 0.7 K/ps, under 0.3 GPa, and another, PET-MAD, annealed them. r²SCAN+rVV10 then relaxed each glass's atoms and volume at 0 K. The melts were cooled under a load, which was chosen to bring six trial glasses near their measured densities. So fast a quench leaves more disorder than a real glass has, and the composition may really crystallise or unmix. VASP then calculated the cells in r²SCAN+rVV10 at one k-point, without spin. A cell counts as relaxed if no force is over 0.15 eV/Å. A learned potential proposes how the ions follow a strain or a field, and directions in which it slides are pinned. That can leave one cell's modulus a fifth too high. The moduli are Voigt's averages, an upper bound. Neighbours are counted within 0.4 Å of the sum of their covalent radii but not across four-membered rings, and their means are over the atoms. The mean bond length averages each kind of bond's median. The formation energy is from the elements' crystals and molecules, whose runs had their own cutoff and k-meshes, with no correction. The electrons' responses are plain r²SCAN's. The spectrum is of independent electrons on a finer mesh, with the empty bands raised by HSE06's shift. Tauc's line is fitted where α is 100,000 to 400,000 per cm. The index is at 1550 nm, from that spectrum alone. The index leaves out the defects' absorption, below the Tauc gap or under 0.25 eV in r²SCAN. A nearly gapless cell's index can be a fifth from the others'.", "check_against_measurements": {"summary": "Against measurements on chalcogenide films and glasses, this method's mean error, and its root-mean-square error in a change, were: density 3% low and 4% (32 cases, and 1 with no value); Young's modulus 14% low and 20% (32 cases); index 7% high and 11% (18 cases); dielectric constant κ 4% high and 24% (8 cases, and 2 with no value); Tauc gap 22% low and 29% (27 cases). Over amorphous materials of all sorts, they were 1% high and 2% for 50 bond lengths, and 1% high and 13% for 53 coordination numbers. Between like materials the Tauc gap did no better than predicting no change. There were too few cases to judge dielectric constant κ. No formation energy or thermal conductivity was compared.", "properties": {"density": {"bar": "met", "least_change_taken_as_resolved": "10%"}, "Young's modulus": {"bar": "missed, with an error in a change of 20%, against a bar of 13% and 44% for predicting no change", "least_change_taken_as_resolved": "22%"}, "refractive index": {"bar": "missed, with an error in a change of 11%, against a bar of 3.5% and 22% for predicting no change", "least_change_taken_as_resolved": "13%"}, "mean bond length": {"bar": "missed, with an error in a change of 2.7% among films, against a bar of 2% and 22% for predicting no change", "least_change_taken_as_resolved": "4%"}, "mean coordination number": {"bar": "missed, with an error in a change of 13% (15% among films), against a bar of 10% and 69% for predicting no change", "least_change_taken_as_resolved": "17%"}}, "failed": {"Tauc gap, between like materials": "an error in a change of 29%, against a bar of 9% and 24% for predicting no change"}}, "remarks": ["Tauc's line is fitted to the cells' mean r²SCAN spectrum of independent electrons, raised by that much, where α is 100,000 to 400,000 cm⁻¹."], "density_g_per_cm3": {"mean": 3.935, "standard_error": 0.023, "cells": 6}, "youngs_modulus_gpa": {"mean": 26.411, "standard_error": 1.036, "cells": 6}, "refractive_index": {"mean": 2.89, "standard_error": 0.048, "cells": 4}, "static_dielectric_constant": {"mean": 11.369, "standard_error": 0.628, "cells": 4}, "tauc_gap_ev": {"mean": 1.3, "standard_error": 0.079, "cells": 4}, "mean_coordination": {"mean": 2.833, "standard_error": 0.01, "cells": 6}, "mean_bond_length_angstrom": {"mean": 2.369, "standard_error": 0.002, "cells": 6}, "formation_energy_ev_per_atom": {"mean": -0.118, "standard_error": 0.005, "cells": 6}, "reuss_lower_bound_on_youngs_modulus_gpa": 24.779, "neighbours": {"As": {"As": {"number": 1.92, "median_distance_angstrom": 2.493}, "Ge": {"number": 0.736, "median_distance_angstrom": 2.485}, "S": {"number": 0.224, "median_distance_angstrom": 2.271}, "Se": {"number": 0.178, "median_distance_angstrom": 2.423}}, "Ge": {"As": {"number": 0.762, "median_distance_angstrom": 2.485}, "Ge": {"number": 0.214, "median_distance_angstrom": 2.503}, "S": {"number": 1.994, "median_distance_angstrom": 2.256}, "Se": {"number": 0.786, "median_distance_angstrom": 2.385}}, "S": {"As": {"number": 0.217, "median_distance_angstrom": 2.271}, "Ge": {"number": 1.861, "median_distance_angstrom": 2.256}}, "Se": {"As": {"number": 0.397, "median_distance_angstrom": 2.423}, "Ge": {"number": 1.692, "median_distance_angstrom": 2.385}}}, "spectrum": {"note": "Near and below the gap it includes the defect states that so fast a quench leaves.", "photon_energy_ev": [0.3, 0.8, 1.3, 1.8, 2.3, 2.8, 3.3, 3.8, 4.3], "epsilon_2": [0.0, 0.0, 0.454, 2.17, 3.75, 5.086, 6.799, 8.003, 8.942]}, "notes_on_the_results": {"remarks": ["HSE06's highest filled and lowest empty levels at Γ, which may be a defect's, lie 1.04, 1.48, 1.36, 1.18 eV apart in the cells. It puts the six levels on each side of the gap 0.46 eV further apart, on average, than r²SCAN does.", "The cells' own indices are 2.976, 2.918, 2.749, 2.913, and those cells' mean density is 3.919 g/cm³."]}, "run_times": ["melt and quench on a learned NEP in LAMMPS, and an anneal on PET-MAD-S 1.6, 6 runs (97 to 103 atoms): 898 to 1,710 s each on 4 vCPUs (AMD EPYC, Intel Xeon).", "r²SCAN+rVV10 relaxation in VASP, 6 runs (97 to 103 atoms): 378 to 1,705 s each on 16 vCPUs (AMD EPYC).", "r²SCAN response to a field in VASP, 4 runs (97 to 103 atoms): 1,575 to 2,744 s each on 16 vCPUs (AMD EPYC).", "r²SCAN+rVV10 force constants in VASP, 4 runs (97 to 103 atoms): 593 to 791 s each on 16 vCPUs (AMD EPYC).", "r²SCAN+rVV10 elastic constants in VASP, 6 runs (97 to 103 atoms): 781 to 1,662 s each on 16 vCPUs (AMD EPYC, Intel Xeon).", "HSE06 levels in VASP, 4 runs (97 to 103 atoms): 140 to 217 s each on 16 vCPUs (AMD EPYC, Intel Xeon).", "r²SCAN optical spectrum in VASP, 4 runs (97 to 103 atoms): 457 to 819 s each on 16 vCPUs (AMD EPYC, Intel Xeon)."]}